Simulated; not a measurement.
{"formula": "WOF3", "space_group": "P2_12_12_1", "property": "electronic permittivity and Born charges", "method": {"name": "HSE06 perturbation theory, with the ions held, on the structure from r²SCAN+U (U = 3 eV on W), in its magnetic order", "program": "dft", "known_error": "In our tests of HSE06 on 15 magnetic insulators, beside four in which it gave no value or didn't finish, the electronic permittivity was typically 6% from the measured one, and no crystal's mean error was much over 10%, except in two compounds of Eu, whose values were 20 and 51% too high, but no tested crystal had a moment on a 4d or 5d metal."}, "notes": ["The indices and the reflectance, at normal incidence, hold well below the gap and above the vibrations, and the polarisability is by Clausius and Mossotti's relation. A single permittivity is a mean over directions, and the single index and the reflectance follow from the mean electronic permittivity. The principal indices are listed lowest first, and the birefringence is their spread.", "Tensors have x along a and y in the plane of a and b, and a Born tensor is that of the atom at its site's listed position, with a row for each direction of the field. An element's sites are numbered in the structure's order.", "The structure's stability wasn't tested in HSE06.", "The values leave out spin–orbit coupling.", "The remaining notes are on the crystal's structure and ground state.", "The gap in r²SCAN+U may be too narrow, but a U on Mo or W can also open a gap in a crystal that is really a metal.", "The magnetic orders were compared without spin–orbit coupling, which is strong on W, and can change which is lowest.", "r²SCAN+U can choose the wrong magnetic order, or give one to a crystal that really has none.", "A U can give moments to a compound with one d electron that really has none, as it does the metal SrVO₃, and VO₂, whose ions really pair."], "caution": "Some of these results are doubtful; see the notes after them.", "structure": {"cell": {"a": 5.103, "b": 5.555, "c": 9.226}, "sites": [["W", "4a", 0.1521, 0.1272, 0.1424], ["O", "4a", 0.0152, 0.3785, 0.2418], ["F", "4a", 0.0286, 0.8982, 0.7407], ["F", "4a", 0.1712, 0.6448, 0.4978], ["F", "4a", 0.2394, 0.1052, 0.5097]], "relaxed_in": "r²SCAN+U (U = 3 eV on W)", "starting_structure": "a calculated one from the Materials Project"}, "values": {"electronic_permittivity": 3.83, "refractive_index": 1.96, "principal_refractive_indices": [1.748, 1.864, 2.226], "birefringence": 0.478, "reflectance_below_the_gap": 0.105, "electronic_polarisability_Å3_per_formula_unit": 7.57, "electronic_permittivity_tensor": [[3.06, 0, 0], [0, 4.95, 0], [0, 0, 3.47]], "born_charges_e": [{"site": "W", "mean": 5.49, "tensor": [[5.17, -0.38, 0.31], [-1.04, 6.08, 0.36], [-0.4, 0.29, 5.22]]}, {"site": "O", "mean": -1.76, "tensor": [[-0.97, 0.44, 0.22], [1.33, -3.08, -1.34], [0.47, -0.76, -1.23]]}, {"site": "F1", "mean": -1.01, "tensor": [[-1.95, 0.18, 0.81], [0.38, -0.5, -0.12], [0.17, -0.01, -0.57]]}, {"site": "F2", "mean": -1.43, "tensor": [[-1.45, -0.54, -1.0], [-0.69, -0.9, -0.59], [-1.47, -0.77, -1.95]]}, {"site": "F3", "mean": -1.29, "tensor": [[-0.79, 0.44, -0.48], [0.5, -1.6, 0.76], [-0.48, 0.84, -1.47]]}]}, "ground_state": {"method": "r²SCAN+U", "program": "dft", "energy_above_hull_meV_per_atom": 0, "magnetic_order": "antiferromagnetic"}, "notes_on_the_results": {"notes": ["Where the gap without exact exchange is narrow or closed, as it is here, HSE06's electronic permittivity can be far off."]}, "run_times": {"this_property": ["HSE06 single point (20 atoms, 36 k-points, spin-polarised): 7.3 min on 16 vCPUs (AMD EPYC).", "HSE06 DFPT permittivity and Born charges with their ground state (20 atoms, 36 k-points, further k-points of its own for the field's response, spin-polarised): 17 min on 32 vCPUs (AMD EPYC).", "Together these used 11 vCPU-hours."]}}